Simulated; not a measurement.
{"formula": "KMn(SO4)2", "space_group": "C2/m", "property": "Bader charges", "method": {"name": "r²SCAN+U (U = 1.7 eV on Mn), with Bader's analysis of the density", "program": "our DFT code", "known_error": "In our tests on over 100 crystals, our DFT code's and VASP's mean charges of an element differed by 0.01 e in the median, and by about 0.3 e at most, in perchlorates, where our DFT code's match a calculation with all the electrons."}, "notes": ["Sites are numbered by element in the order of the structure's list, and are given only where an element's atoms differ by 0.05 e or more.", "A Bader charge is not an oxidation state: in a salt it's usually smaller, and in an alloy it also counts how the atoms share the space.", "Our own script averages the atoms' charges, and gives any maximum of the density on a bond between two like atoms of a non-metal or metalloid to those atoms.", "The remaining notes are on the crystal's structure and ground state.", "In our tests on oxides, the gap in r²SCAN with a U missed measured ones by 0.5 eV on average, and was about as often too wide as too narrow.", "r²SCAN+U can choose the wrong magnetic order, or give one to a crystal that really has none."], "structure": {"cell": {"a": 8.441, "b": 5.09, "c": 7.818, "beta": 92.22}, "sites": [["K", "2a", 0, 0, 0], ["Mn", "2c", 0, 0, 0.5], ["S", "4i", 0.3716, 0, 0.6982], ["O", "4i", 0.2492, 0, 0.5628], ["O", "4i", 0.3168, 0, 0.8714], ["O", "8j", 0.023, 0.2623, 0.3209]], "relaxed_in": "r²SCAN+U (U = 1.7 eV on Mn)", "starting_structure": "a calculated one, made by putting other elements into a structure from the Materials Project or the Crystallography Open Database and relaxing it with the learned potential PET-OMat"}, "values": {"mean_charges_e": {"K": 0.91, "Mn": 1.97, "S": 4.09, "O": -1.38}, "charges_of_unlike_sites_e": {"O1": -1.42, "O2": -1.4, "O3": -1.36}, "mean_basin_volumes_Å3": {"K": 20.4, "Mn": 7.8, "S": 3.6, "O": 15.7}}, "ground_state": {"method": "r²SCAN+U", "program": "our DFT code", "energy_above_hull_meV_per_atom": 0, "magnetic_order": "antiferromagnetic"}, "notes_on_the_results": {"notes": ["The basins leave out 4% of the cell, where the density is under 0.001 electrons per bohr³."]}, "run_times": {"this_property": ["Our DFT code, r²SCAN+U single point with Bader charges (24 atoms, 128 k-points, spin-polarised): 22 s on 16 vCPUs (AMD EPYC)."]}}